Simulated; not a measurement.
{"formula": "K4NiF6", "space_group": "R-3c", "property": "band gap", "method": {"name": "HSE06, without phonons or spin–orbit coupling", "program": "dft", "known_error": "In our tests on 44 magnetic insulators of 3d metals, HSE06 missed the measured gap, mostly an edge of absorption, by 0.7 eV on average, and was usually too wide."}, "notes": ["The least direct gap is taken within one spin.", "Excitations within a partly filled d shell can absorb light far below this gap.", "Coordinates of k are in the reciprocal axes of the conventional cell.", "The remaining notes are on the crystal's structure and ground state.", "r²SCAN+U can choose the wrong magnetic order, or give one to a crystal that really has none."], "caution": "The crystal's structure or ground state is in some doubt; see the notes after the results.", "structure": {"cell": {"a": 9.967, "c": 12.504}, "sites": [["K", "6a", 0, 0, 0.25], ["K", "18e", 0.3664, 0, 0.25], ["Ni", "6b", 0, 0, 0], ["F", "36f", 0.0234, 0.177, 0.4058]], "relaxed_in": "r²SCAN+U (U = 2.4 eV on Ni)", "starting_structure": "a calculated one from the Alexandria database"}, "values": {"band_gap_eV": 6.51, "gap_type": "between opposite spins", "valence_top_at": "zone-boundary point k = (0, 0.5, 1)", "conduction_bottom_at": "Γ", "least_direct_gap_eV": 6.56, "least_direct_gap_at": "Γ", "sizes_of_the_largest_moments_within_atomic_spheres_μB": {"Ni": 1.76}}, "ground_state": {"method": "r²SCAN+U", "program": "dft", "energy_above_hull_meV_per_atom": 11, "band_gap_eV": 5.45, "magnetic_order": "ferromagnetic", "kind_of_order_is_decided_in_this_method": false}, "notes_on_the_results": {"notes": ["The valence top is in the minority spin, and the conduction bottom in the other.", "The remaining notes are on the crystal's structure and ground state.", "The magnetic order is undecided, since the lowest states are too close to rank with confidence."]}, "run_times": {"this_property": ["HSE06 single point with band energies (22 atoms, 3×3×3 k-mesh, bands at 4 k-points, spin-polarised): 2.4 min on 16 vCPUs (Intel Xeon)."]}}